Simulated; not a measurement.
{"formula": "Co3Ni12Al", "space_group": "P4/mmm", "property": "electric field gradients and quadrupole couplings", "method": {"name": "r²SCAN", "program": "our DFT code", "known_error": "In our tests on 74 crystals, none a known magnet or with a U, 83 quadrupole couplings lay typically 10% from the measured ones, but small ones can be far off, and in four salts with nearly degenerate d orbitals Fe's Mössbauer splittings were mostly 1.6 to 3 times too large."}, "notes": ["The gradients are for atoms at rest. Vzz is the tensor's principal value of largest size. A coupling is the size of eQVzz/h, for the isotope's tabulated quadrupole moment Q (Stone, IAEA, INDC(NDS)-0833, 2021). A site's number counts its element's sites in the structure's order.", "The gradients are those of the magnetic state, whose order, uneven filling of the orbitals or slight distortion can give a site a gradient or an asymmetry that the structure's symmetry forbids. Where it makes a site's atoms differ, the largest is given. An NQR line leaves out the hyperfine field of that order, which would split it.", "The remaining notes are on the crystal's structure and ground state.", "r²SCAN puts the magnetic metals Cr, Fe and Co too low in energy beside many of their compounds, so one that has been made can seem unstable, most of all where that element is among its competing phases.", "r²SCAN can give a metal moments that are too large, or that the real one lacks, and can choose the wrong order."], "caution": "Some of these results are doubtful; see the notes after them.", "structure": {"cell": {"a": 3.488, "c": 14.093}, "sites": [["Co", "1a", 0, 0, 0], ["Co", "2g", 0, 0, 0.2486], ["Ni", "1c", 0.5, 0.5, 0], ["Ni", "1d", 0.5, 0.5, 0.5], ["Ni", "2h", 0.5, 0.5, 0.249], ["Ni", "4i", 0, 0.5, 0.1243], ["Ni", "4i", 0, 0.5, 0.3724], ["Al", "1b", 0, 0, 0.5]], "relaxed_in": "r²SCAN", "starting_structure": "a calculated one, made by putting other elements into a structure from the Materials Project or the Crystallography Open Database and relaxing it with the learned potential PET-OMat"}, "values": {"sites": {"Co1": {"Vzz_1e21_V_per_m2": -1.87, "asymmetry": 0.0, "isotope": "59Co", "quadrupole_coupling_size_MHz": 18.9, "highest_NQR_line_MHz": 4.06}, "Co2": {"Vzz_1e21_V_per_m2": -4.61, "asymmetry": 0.0, "isotope": "59Co", "quadrupole_coupling_size_MHz": 46.8, "highest_NQR_line_MHz": 10.0}, "Ni1": {"Vzz_1e21_V_per_m2": -0.17, "asymmetry": 0.0, "isotope": "61Ni", "quadrupole_coupling_size_MHz": 0.656, "highest_NQR_line_MHz": 0.328}, "Ni2": {"Vzz_1e21_V_per_m2": -1.0, "asymmetry": 0.0, "isotope": "61Ni", "quadrupole_coupling_size_MHz": 3.93, "highest_NQR_line_MHz": 1.96}, "Ni3": {"Vzz_1e21_V_per_m2": -0.7, "asymmetry": 0.0, "isotope": "61Ni", "quadrupole_coupling_size_MHz": 2.76, "highest_NQR_line_MHz": 1.38}, "Ni4": {"Vzz_1e21_V_per_m2": -0.66, "asymmetry": 0.9, "isotope": "61Ni", "quadrupole_coupling_size_MHz": 2.57, "highest_NQR_line_MHz": 1.45}, "Ni5": {"Vzz_1e21_V_per_m2": 0.59, "asymmetry": 0.27, "isotope": "61Ni", "quadrupole_coupling_size_MHz": 2.33, "highest_NQR_line_MHz": 1.18}, "Al": {"Vzz_1e21_V_per_m2": -0.11, "asymmetry": 0.0, "Vzz_axis": "along c", "isotope": "27Al", "quadrupole_coupling_size_MHz": 0.381, "highest_NQR_line_MHz": 0.114}}}, "ground_state": {"method": "r²SCAN", "program": "our DFT code", "energy_above_hull_meV_per_atom": 23, "magnetic_order": "ferromagnetic"}, "notes_on_the_results": {"notes": ["At Al, a coarser mesh of k-points changes the gradient by 7%.", "By Löwdin's projections, Al's p orbital along the axis of Vzz holds 0.92 electrons, and the two across it 0.87 each on average. These counts move charge from anions to cations, so they compare only between sites with like neighbours, and to about 0.03 electron. In our tests an imbalance of under 0.2 electron followed the gradient poorly.", "The gradient at Ni1, Ni2, Ni3, Ni4 and Ni5 is less sure than the known error says. In our repeats of gradients over 0.3 × 10²¹ V/m² that passed our other checks, our DFT code's and VASP's sizes differed by over a quarter at 17 of 48 sites of Ni and 12 of 44 of Ir, against 4% of all others.", "At Co1, Co2, Ni1, Ni2, Ni3, Ni4 and Ni5, a coarser mesh of k-points may change the gradient by up to a quarter, or by 0.04 × 10²¹ V/m² where it is small.", "Where the asymmetry is near 1, Vzz's sign and axis say little."]}, "run_times": {"this_property": ["Our DFT code, r²SCAN single point with electric field gradients, 2 runs (16 atoms, spin-polarised): 2.3 min (512 k-points) and 2.5 min (1,176 k-points) on 16 vCPUs.", "Our DFT code, r²SCAN single point (16 atoms, 1,568 k-points, spin-polarised): 2.8 min on 16 vCPUs (AMD EPYC).", "Together these used 2.0 vCPU-hours."]}}